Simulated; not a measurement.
{"material": "amorphous Si₇₇Al₂₃ oxynitride with 28% N", "family": "silicate glasses and oxynitrides", "design": {"base": "Si", "second": "Al", "second_percent": 23, "third": null, "third_percent": 0, "fourth": null, "fourth_percent": 0, "nitrogen": 28}, "nominal_atomic_percent": {"Al": 8.67, "N": 17.45, "O": 44.87, "Si": 29.02}, "method": "One cell of this glass, which learned potentials quenched from the melt and DFT then relaxed. One cell's values scatter about the glass's. Springs kept the hot anions from pairing. So fast a quench leaves more disorder than a real glass has, and the composition may really crystallise or unmix. VASP then calculated the cells in r²SCAN+rVV10 at one k-point, without spin. A cell counts as relaxed if no force is over 0.15 eV/Å. A learned potential proposes how the ions follow a strain or a field, and directions in which it slides are pinned. That can leave one cell's modulus a fifth too high. The moduli are Voigt's averages, an upper bound. Neighbours are counted within 1.32 times the cation's usual distance to its three nearest anions, and their means are over the cations. The mean bond length averages each kind of bond's median. The formation energy is from the elements' crystals and molecules, whose runs had their own cutoff and k-meshes, with no correction. The electrons' responses are plain r²SCAN's. The spectrum is of independent electrons on a finer mesh, with the empty bands raised by HSE06's shift. Tauc's line is fitted where α is 30,000 to 200,000 per cm, and no gap is given where it ends well below the cells' lowest transitions. The index is at 633 nm, from ε∞ in a finite field, with that spectrum's dispersion.", "check_against_measurements": {"summary": "Against measurements on dense films and bulk glasses of oxides and oxynitrides, this method's mean error, and its root-mean-square error in a change, were: density 1% low and 5% (45 cases); Young's modulus 18% low and 21% (29 cases); index 1% high and 3% (34 cases); dielectric constant κ 3% low and 37% (76 cases); Tauc gap 13% low and 23% (31 cases, and 1 with no value). Over amorphous materials of all sorts, they were 1% high and 2% for 50 bond lengths, and 1% high and 13% for 53 coordination numbers. No formation energy or thermal conductivity was compared.", "properties": {"density": {"bar": "met", "least_change_taken_as_resolved": "12%"}, "Young's modulus": {"bar": "missed, with an error in a change of 21% (23% among films), against a bar of 11% and 64% for predicting no change", "least_change_taken_as_resolved": "26%"}, "refractive index": {"bar": "missed, with an error in a change of 4.1% among films, against a bar of 3.5% and 19% for predicting no change", "least_change_taken_as_resolved": "7%"}, "dielectric constant κ": {"bar": "missed, with an error in a change of 37% (45% among films), against a bar of 15% and 90% for predicting no change", "least_change_taken_as_resolved": "57%"}, "Tauc gap": {"bar": "missed, with an error in a change of 23%, against a bar of 9% and 39% for predicting no change", "least_change_taken_as_resolved": "26%"}, "mean bond length": {"bar": "missed, with an error in a change of 2.7% among films, against a bar of 2% and 22% for predicting no change", "least_change_taken_as_resolved": "4%"}, "mean coordination number": {"bar": "missed, with an error in a change of 13% (15% among films), against a bar of 10% and 69% for predicting no change", "least_change_taken_as_resolved": "17%"}}}, "atoms_in_the_cell": {"Al": 9, "N": 17, "O": 46, "Si": 29}, "density_g_per_cm3": 2.825, "youngs_modulus_gpa": 146.326, "mean_coordination": 4.053, "mean_bond_length_angstrom": 1.697, "formation_energy_ev_per_atom": -2.425, "static_dielectric_constant": 6.145, "refractive_index": 1.701, "tauc_gap_ev": 5.829, "bulk_modulus_gpa": 94.805, "shear_modulus_gpa": 58.871, "electronic_dielectric_constant": 2.843, "hse06_gap_between_levels_at_gamma_ev": 5.016, "failures": [], "structure_from_the_learned_potential": {"cubic_cell_side_angstrom": 10.626, "positions_angstrom": {"Al": [[6.066, 0.248, 6.817], [6.172, 2.372, 4.236], [0.632, 4.606, 3.781], [1.087, 1.634, 10.169], [5.697, 5.281, 4.896], [3.34, 0.844, 6.622], [7.159, 8.592, 8.06], [7.918, 4.549, 8.422], [1.705, 9.474, 8.618]], "N": [[7.855, 1.265, 10.299], [7.772, 3.312, 3.765], [8.801, 0.941, 2.605], [0.201, 6.215, 7.675], [6.101, 1.799, 5.938], [1.244, 9.508, 1.556], [9.212, 9.668, 0.598], [6.129, 0.764, 3.399], [2.413, 7.542, 3.396], [6.944, 5.92, 3.628], [9.154, 1.55, 5.47], [3.282, 8.499, 8.795], [6.789, 9.704, 1.803], [7.593, 9.997, 6.976], [4.222, 3.575, 9.979], [5.259, 0.946, 0.507], [0.534, 8.255, 9.526]], "O": [[7.064, 2.887, 8.126], [9.707, 5.296, 4.221], [5.634, 7.936, 7.475], [1.832, 2.688, 9.055], [6.674, 5.07, 9.418], [3.034, 7.567, 0.81], [4.048, 2.766, 1.961], [2.043, 6.078, 9.604], [1.78, 1.034, 3.022], [8.255, 9.45, 4.208], [2.573, 4.623, 7.535], [4.563, 6.294, 9.789], [3.855, 10.198, 2.232], [0.76, 4.833, 2.069], [9.36, 1.204, 8.008], [8.487, 7.515, 8.286], [8.381, 5.298, 6.957], [4.207, 6.136, 4.783], [5.037, 3.796, 3.986], [8.784, 5.14, 1.862], [0.236, 3.824, 6.438], [5.771, 4.484, 6.477], [3.431, 5.334, 2.274], [4.48, 10.048, 6.643], [3.633, 1.316, 4.934], [5.105, 7.367, 2.341], [5.743, 0.667, 8.533], [1.359, 1.709, 5.617], [7.451, 7.29, 1.051], [2.613, 1.279, 0.557], [2.126, 0.104, 7.54], [9.202, 7.474, 5.72], [0.177, 8.78, 4.03], [1.606, 5.729, 5.301], [6.85, 9.332, 9.853], [10.578, 7.272, 1.899], [10.504, 2.889, 3.98], [10.335, 1.739, 0.572], [5.84, 5.132, 1.199], [10.201, 5.827, 10.403], [3.055, 7.895, 6.221], [9.151, 3.545, 9.185], [10.101, 9.862, 6.226], [0.86, 10.573, 9.809], [2.386, 3.492, 3.853], [4.104, 2.546, 7.51]], "Si": [[8.325, 4.916, 3.451], [9.21, 6.655, 7.115], [3.135, 3.46, 8.561], [9.052, 0.816, 0.893], [5.36, 4.984, 10.268], [9.556, 8.875, 5.041], [8.966, 2.145, 3.808], [5.773, 2.972, 7.016], [3.764, 3.962, 2.989], [2.381, 0.113, 1.839], [4.149, 8.536, 7.32], [2.834, 6.905, 4.964], [7.671, 8.845, 0.657], [8.948, 0.298, 6.693], [5.401, 0.094, 2.023], [0.524, 6.598, 9.331], [10.228, 5.728, 1.393], [0.957, 8.246, 2.736], [8.418, 2.157, 8.947], [3.547, 6.972, 2.215], [10.562, 2.464, 5.647], [3.228, 7.171, 9.86], [2.298, 1.85, 4.292], [4.105, 2.206, 0.449], [1.171, 5.104, 6.838], [6.389, 0.42, 9.948], [7.562, 10.466, 3.144], [6.426, 6.425, 2.067], [0.21, 9.339, 0.134]]}}, "structure_relaxed_by_dft": {"cubic_cell_side_angstrom": 10.609, "positions_angstrom": {"Al": [[6.053, 0.242, 6.808], [6.162, 2.373, 4.227], [0.641, 4.594, 3.772], [1.074, 1.642, 10.146], [5.687, 5.284, 4.9], [3.321, 0.859, 6.599], [7.144, 8.562, 8.05], [7.912, 4.537, 8.413], [1.693, 9.47, 8.607]], "N": [[7.834, 1.261, 10.287], [7.766, 3.296, 3.766], [8.794, 0.928, 2.61], [0.203, 6.204, 7.654], [6.102, 1.793, 5.929], [1.23, 9.496, 1.551], [9.186, 9.654, 0.595], [6.115, 0.768, 3.39], [2.411, 7.537, 3.384], [6.94, 5.915, 3.635], [9.154, 1.536, 5.475], [3.273, 8.493, 8.779], [6.777, 9.697, 1.792], [7.582, 9.971, 6.976], [4.219, 3.573, 9.963], [5.238, 0.936, 0.504], [0.521, 8.247, 9.5]], "O": [[7.058, 2.884, 8.121], [9.702, 5.278, 4.22], [5.619, 7.924, 7.452], [1.821, 2.702, 9.04], [6.676, 5.067, 9.412], [3.024, 7.568, 0.803], [4.035, 2.758, 1.962], [2.039, 6.069, 9.589], [1.775, 1.037, 3.013], [8.238, 9.438, 4.212], [2.586, 4.629, 7.511], [4.563, 6.289, 9.78], [3.839, 10.178, 2.23], [0.77, 4.83, 2.06], [9.358, 1.196, 8.012], [8.473, 7.482, 8.275], [8.368, 5.269, 6.934], [4.197, 6.133, 4.761], [5.038, 3.8, 3.98], [8.768, 5.12, 1.863], [0.257, 3.805, 6.439], [5.749, 4.481, 6.479], [3.433, 5.33, 2.257], [4.463, 10.04, 6.621], [3.647, 1.328, 4.91], [5.104, 7.363, 2.331], [5.721, 0.666, 8.517], [1.381, 1.7, 5.614], [7.44, 7.272, 1.047], [2.598, 1.282, 0.552], [2.114, 0.114, 7.527], [9.185, 7.449, 5.701], [0.175, 8.759, 4.025], [1.6, 5.716, 5.28], [6.827, 9.311, 9.834], [10.554, 7.264, 1.88], [10.502, 2.877, 3.981], [10.309, 1.747, 0.571], [5.837, 5.112, 1.212], [10.173, 5.812, 10.374], [3.033, 7.885, 6.21], [9.152, 3.542, 9.171], [10.093, 9.828, 6.234], [0.856, 10.564, 9.797], [2.382, 3.499, 3.848], [4.087, 2.531, 7.493]], "Si": [[8.312, 4.904, 3.458], [9.196, 6.631, 7.094], [3.132, 3.464, 8.546], [9.029, 0.819, 0.896], [5.359, 4.98, 10.26], [9.541, 8.857, 5.035], [8.963, 2.132, 3.812], [5.766, 2.963, 7.005], [3.765, 3.965, 2.985], [2.368, 0.113, 1.826], [4.131, 8.53, 7.303], [2.824, 6.899, 4.948], [7.655, 8.828, 0.654], [8.938, 0.285, 6.699], [5.383, 0.091, 2.023], [0.519, 6.589, 9.31], [10.208, 5.715, 1.382], [0.952, 8.235, 2.724], [8.411, 2.151, 8.948], [3.543, 6.97, 2.204], [10.56, 2.448, 5.65], [3.225, 7.168, 9.839], [2.306, 1.854, 4.275], [4.093, 2.201, 0.447], [1.177, 5.099, 6.823], [6.369, 0.415, 9.932], [7.543, 10.444, 3.141], [6.423, 6.411, 2.074], [0.198, 9.324, 0.131]]}}, "run_times": ["melt and quench on the learned potential PET-MAD-S 1.6 (with VASP's single points, to correct its pressure), 6 runs (98 to 101 atoms): 5,594 to 6,881 s each on 4 vCPUs (AMD EPYC).", "r²SCAN+rVV10 relaxation in VASP, 6 runs (98 to 101 atoms): 273 to 425 s each on 16 vCPUs (AMD EPYC).", "r²SCAN response to a field in VASP, 4 runs (98 to 101 atoms): 902 to 1,259 s each on 16 vCPUs (AMD EPYC).", "r²SCAN+rVV10 force constants in VASP, 4 runs (98 to 101 atoms): 376 to 1,197 s each on 16 vCPUs (AMD EPYC, Intel Xeon).", "r²SCAN+rVV10 elastic constants in VASP, 6 runs (98 to 101 atoms): 673 to 1,253 s each on 16 vCPUs (AMD EPYC).", "HSE06 levels in VASP, 4 runs (98 to 101 atoms): 85 to 159 s each on 16 vCPUs (AMD EPYC, Intel Xeon).", "r²SCAN optical spectrum in VASP, 4 runs (98 to 101 atoms): 557 to 696 s each on 16 vCPUs (AMD EPYC, Intel Xeon)."]}